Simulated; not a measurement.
{"formula": "Fe2NiPd6", "space_group": "Fmmm", "property": "magnetocrystalline anisotropy and orbital moments", "method": {"name": "r²SCAN with spin–orbit coupling, in the projected form, by second variation, summed by tetrahedra", "program": "dft", "known_error": "On 20 ferromagnetic metals in our tests, given their measured structures and orders, it had the measured easy direction for 16 and the anisotropy constant within a factor of two for 10, but another order can reverse its sign. r²SCAN has no unique form for spins that can tilt. On 60 random magnets with small cells, in the DFT code but with smearing, older PAW data and coarser k-meshes, the spin–orbit part in its multicollinear form, which we trust less, differed from the projected form's by a median of 21%, and had the other sign for 6. In the projected form, second variation came within 10% of self-consistent runs for 56 of the 58 of those that had both."}, "notes": ["Spin–orbit coupling is added to the collinear state by second variation. In r²SCAN the spin moments within atomic spheres are Fe 3.48, Ni 0.95, Pd1 0.34, Pd2 0.34 μB. The magnetic atoms are taken to be those of Fe and Ni.", "The anisotropy is for 0 K, and includes the dipolar energy. We haven't tested the orbital moments against measurements.", "An element's sites are numbered as they come in the structure.", "The remaining notes are on the crystal's structure and ground state.", "r²SCAN can give a metal moments that are too large, or that the real one lacks, and can choose the wrong order."], "caution": "Some of these results are doubtful; see the notes after them.", "structure": {"cell": {"a": 3.915, "b": 10.901, "c": 11.785}, "sites": [["Fe", "8i", 0, 0, 0.3429], ["Ni", "4a", 0, 0, 0], ["Pd", "8h", 0, 0.3398, 0], ["Pd", "16m", 0, 0.1543, 0.1684]], "relaxed_in": "r²SCAN", "starting_structure": "a calculated one from the Alexandria database"}, "values": {"anisotropy_constant_MJ_per_m3": 0.024, "anisotropy_energy_meV_per_magnetic_atom": 0.0062, "hard_axis": "b", "direction_is_clear_of_the_k_point_error": false, "spin_magnetisation_T": 0.89, "orbital_moments_μB": {"spins along a": {"Fe": 0.054, "Ni": 0.06, "Pd1": 0.033, "Pd2": 0.035}, "spins along c": {"Fe": 0.053, "Ni": 0.063, "Pd1": 0.035, "Pd2": 0.034}}}, "ground_state": {"method": "r²SCAN", "program": "dft", "energy_above_hull_meV_per_atom": 0, "magnetic_order": "ferromagnetic"}, "notes_on_the_results": {"notes": ["The easiest direction comes out as a. Spins along c cost 0.0062 meV per magnetic atom more, and along b, the hardest, 0.2788. The barrier between the first two is K = 0.024 MJ/m³, to within about 0.048 from the k-points and how they are summed. K is too near its error, so which direction is easier isn't settled.", "In meV per magnetic atom, the energy along c less that along a is made of +0.0021 from spin–orbit coupling in second variation with smearing, +0.0043 from removing the smearing and −0.0002 from the dipolar fields between the atoms (without a sample's shape). Half the change in each element's spin–orbit energy is Fe +0.0021, Ni −0.0145, Pd +0.0182. That splits what two elements cause together equally between them, and would add up to the first part if second order were exact. Here the shares add up to +0.0058, which is far from it, so they are at best a rough guide to which element causes the anisotropy.", "Orbital moments are means over a site's atoms, projected on orthogonalised (Löwdin) atomic orbitals, in second variation, and positive where parallel to the atom's spin.", "The anisotropy field 2|K|/M would be 0.067 T and the hardness 0.19, but no field, magnetic hardness or energy product is given as a value, since K's sign isn't settled.", "The elements' parts nearly cancel, so second variation may be far off a self-consistent result.", "The dipolar part is summed over the spin density of the run without spin–orbit coupling. It leaves out each atom's field on itself, taking an atom to be all the points that lie nearest to it.", "In its projected form, r²SCAN sees the spin density only along the direction that is being tested, so a tilt of the spins away from that direction has no exchange field.", "The finest k-mesh has 3,000 points. The directions' energies are summed on it by tetrahedra, which have no smearing but converge more slowly with the k-mesh. The density, the spin and orbital moments and the elements' shares have a Gaussian smearing of 0.1 eV. The PAW data and the cutoff, of 561 eV, are the defaults of the DFT code."]}, "run_times": {"this_property": ["r²SCAN single point (9 atoms, 375 k-points, spin-polarised): 52 s on 4 vCPUs (Intel Xeon).", "NumPy and SciPy, dipolar sum over the spin density: 6 s on 4 vCPUs (Intel Xeon).", "r²SCAN single point with force-theorem magnetic anisotropy, continued from the converged state (9 atoms, 375 k-points, 3,000-point k-mesh for the non-self-consistent bands, spin-polarised): 6.3 min on 4 vCPUs (Intel Xeon).", "Together these used 29 vCPU-minutes."]}}